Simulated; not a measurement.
{"formula": "BaV2O6", "space_group": "C222", "property": "band gap", "method": {"name": "HSE06, without phonons or spin–orbit coupling, but for the values that name the coupling", "program": "dft", "known_error": "In our tests on 35 oxides of early transition metals to which it gave over 4 eV, HSE06's gap was always wider than the measured one, mostly an edge of absorption, by 1.0 eV on average."}, "notes": ["Coordinates of k are in the reciprocal axes of the conventional cell."], "caution": "The crystal's structure or ground state is in some doubt; see the notes after the results.", "structure": {"cell": {"a": 8.479, "b": 12.665, "c": 7.929}, "sites": [["Ba", "2a", 0, 0, 0], ["Ba", "4h", 0, 0.1638, 0.5], ["V", "4k", 0.25, 0.25, 0.9345], ["V", "8l", 0.176, 0.4265, 0.2599], ["O", "4j", 0, 0.5, 0.2469], ["O", "8l", 0.094, 0.2257, 0.8178], ["O", "8l", 0.1671, 0.0009, 0.7005], ["O", "8l", 0.1686, 0.3401, 0.4122], ["O", "8l", 0.2242, 0.3668, 0.0613]], "relaxed_in": "r²SCAN", "starting_structure": "a calculated one from the Materials Project"}, "values": {"band_gap_eV": 4.35, "gap_type": "indirect", "valence_top_at": "zone-boundary point k = (0, 1, 0)", "conduction_bottom_at": "zone-boundary point k = (0, 1, 0.5)", "least_direct_gap_eV": 4.4, "least_direct_gap_at": "zone-boundary point k = (0, 1, 0)", "band_gap_with_spin_orbit_eV": 4.34}, "ground_state": {"method": "r²SCAN", "program": "dft", "energy_above_hull_meV_per_atom": 0, "band_gap_eV": 3.15, "magnetic_order": "none"}, "notes_on_the_results": {"notes": ["The gap with spin–orbit coupling is HSE06's, less the 0.01 eV that the coupling takes from the gap in r²SCAN on this structure.", "The remaining notes are on the crystal's structure and ground state.", "Only estimates put some other structures of this formula higher, so one may still be lower. They rest partly on a stored DFT result in the DFT code's r²SCAN+rVV10, shifted by a fit to the scale of the DFT code's r²SCAN, and partly on a structure that a learned potential relaxed, and DFT didn't."]}, "run_times": {"this_property": ["HSE06 single point with band energies (27 atoms, 3×3×3 k-mesh, bands at 3 k-points): 2.5 min on 16 vCPUs (AMD EPYC).", "r²SCAN+SOC single point with band energies (27 atoms, 3×3×3 k-mesh, with a search for the band edges): 16 min on 16 vCPUs (AMD EPYC).", "Together these used 5.0 vCPU-hours.", "Of these, the runs added for a study of the band edges with spin–orbit coupling used 4.4 vCPU-hours."]}}